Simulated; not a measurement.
{"material": "amorphous Ho₂O₃ on monolayer WSe₂", "family": "amorphous insulators on monolayer channels", "design": {"channel": "WSe2", "host": "Ho", "guest": null, "share": 0.4, "nitrogen": 0}, "what": "one periodic stack of amorphous Ho₂O₃ and monolayer WSe₂, with two interfaces", "formula": "Ho46W12H8O73Se24", "method": "A stack is periodic, with one perfect trigonal prismatic sheet of 12 formula units between the two faces of a film of the insulator. The film was melted and quenched alone by the learned potential PET-MAD, with every mass set to 25 u, and four hydrogens on each face, which extra anions balance (two H₂O in an oxide). Restraints kept it within 21 Å, the anions apart, and each hydrogen on an anion near its face. That potential, with D3's dispersion, laid the sheet on the film and set the stack's height. Then r²SCAN+rVV10 relaxed its atoms for up to about eight steps at Γ, and r²SCAN at one other k-point lined up the sheet and the film's middle by the potentials at their atoms. The insulator's edges are medians over 6 cells of the glass alone, which PET-MAD quenched and r²SCAN relaxed. They are from PBE0 with 1/ε∞ of exact exchange, in one snapshot of PET-MAD's zero-point and 300 K vibrations. The sheet is cut from the 2H crystal, as r²SCAN+rVV10 relaxes that. Its edges are the free sheet's in HSE06, each moved as spin–orbit coupling moves r²SCAN's. The code is our DFT code, but for the crystal, the spin–orbit shifts and the glass's ε∞, which are VASP's.", "check_against_measurements": {"summary": "This method failed its check, against 20 barriers for holes by photoemission on MoS₂ and WS₂ of one or more layers. A change of insulator was 1.31 eV off (root mean square), where 0.5 was allowed and predicting no change gives 1.28. The values were 1.0 eV off, and the worst, one each of TiO₂ and ZnO, 2.5 eV. Three changes of channel on silica were 0.95 eV off, against 0.57. Six conduction edges by internal photoemission were from 0.4 eV too low to 1.4 eV too high. These figures are from before hydrogen was tethered to the anions in the melt. The channel's gap, which the barrier for electrons subtracts, is unchecked, as are the density, the permittivity and the bonds.", "properties": {}}, "known_limit": "Where our DFT code holds a lanthanide's 4f shell in the core, it uses pslibrary's PAW files with an added f projector. That projector was set by agreement with VASP, so a repeat in VASP isn't wholly independent.", "caveats": ["The barriers rest on the dipoles of the film's faces, which the potential and the assumed amount of hydrogen set, and the standard errors leave that out. The potential feels no long-range field, and nothing keeps a film unpolarised. So a stack's barriers are for the film's middle, between faces whose own can differ by 2 eV. An insulator that is grown on a sheet may meet it quite differently, and its screening of the sheet's gap isn't included.", "A stack has a gap if r²SCAN gives it over 0.3 eV at its one k-point. The others are averaged in, and the mean is unsound if they are the majority.", "The learned potential treated Ho as Y. DFT has Ho with its 4f shell in the core, so the edges leave out any 4f levels.", "By our own rule, a cell is partly crystallised if its cations' strongest Bragg peak is over half a perfect crystal's. Glassy ones have 0.15 to 0.4 of it, and some lie between.", "The hybrid's gaps of these glasses can miss those of real films by about 2 eV either way. Silica's is 9.9 eV against a measured 8.9 (Afanas'ev and Stesmans, 2000).", "The quick quench leaves defects in some films, such as molecules of water, or silicon with under four anions."], "this_stack": {"electron_barrier_ev": 2.152, "hole_barrier_ev": 1.329, "r2scan_gap_at_one_k_point_ev": 1.781}, "mean_of_all_stacks": {"electron_barrier_ev": 2.471, "hole_barrier_ev": 1.01, "percent_with_a_gap": 100.0}, "partly_crystallised": false, "strongest_bragg_peak_of_the_cations": 0.489, "closest_pair_across_without_hydrogen": {"atoms": "Se–O", "angstrom": 3.12}, "hydrogens_on_no_anion": 0, "oxygens_with_two_or_more_hydrogens": 0, "quench_ps": 14.4, "structure_from_learned_potential": {"lattice_angstrom": [[11.424, 0.0, 0.0], [-5.712, 9.894, 0.0], [0.0, 0.0, 23.559]], "sites_fractional": [["W", 0.1503, 0.6686, 0.0707], ["Se", 0.8181, 0.3368, 0.9992], ["Se", 0.8154, 0.3357, 0.1403], ["W", 0.3184, 0.0019, 0.071], ["Se", 0.984, 0.6694, 0.0], ["Se", 0.9831, 0.6683, 0.1408], ["W", 0.15, 0.168, 0.0717], ["Se", 0.8167, 0.833, 1.0], ["Se", 0.8123, 0.8363, 0.1376], ["W", 0.3168, 0.5038, 0.0717], ["Se", 0.9866, 0.1714, 0.9995], ["Se", 0.9818, 0.167, 0.1407], ["W", 0.4829, 0.8341, 0.0692], ["Se", 0.1498, 0.5015, 0.0006], ["Se", 0.1491, 0.502, 0.1417], ["W", 0.486, 0.3361, 0.0713], ["Se", 0.1526, 0.0028, 0.0011], ["Se", 0.1509, 0.0017, 0.1417], ["W", 0.6469, 0.6658, 0.0696], ["Se", 0.3174, 0.3363, 0.0037], ["Se", 0.3175, 0.3355, 0.1421], ["W", 0.8169, 0.0039, 0.0681], ["Se", 0.4817, 0.6665, 0.999], ["Se", 0.4841, 0.67, 0.1413], ["W", 0.6504, 0.1693, 0.0694], ["Se", 0.3155, 0.8345, 0.9994], ["Se", 0.3184, 0.8348, 0.1409], ["W", 0.8161, 0.5028, 0.0701], ["Se", 0.4831, 0.1687, 0.9997], ["Se", 0.485, 0.1685, 0.1415], ["W", 0.9847, 0.8357, 0.0707], ["Se", 0.6496, 0.5007, 0.9988], ["Se", 0.6514, 0.5037, 0.1417], ["W", 0.9832, 0.3357, 0.0707], ["Se", 0.6494, 0.002, 0.9976], ["Se", 0.6502, 0.0017, 0.1388], ["O", 0.2507, 0.1047, 0.5343], ["O", 0.1012, 0.4379, 0.282], ["Ho", 0.3356, 0.3112, 0.5691], ["O", 0.8878, 0.2725, 0.5145], ["O", 0.1971, 0.8815, 0.4751], ["Ho", 0.0136, 0.2295, 0.3259], ["O", 0.7684, 0.3561, 0.7347], ["Ho", 0.6348, 0.1231, 0.4378], ["Ho", 0.1447, 0.5695, 0.7104], ["O", 0.9226, 0.0763, 0.5615], ["O", 0.6328, 0.7966, 0.5441], ["Ho", 0.2275, 0.7314, 0.4309], ["Ho", 0.2229, 0.5447, 0.5433], ["O", 0.1829, 0.3384, 0.5126], ["Ho", 0.3371, 0.9718, 0.5587], ["O", 0.7457, 0.6528, 0.4638], ["Ho", 0.7114, 0.3061, 0.3003], ["O", 0.6363, 0.9417, 0.648], ["O", 0.7363, 0.0055, 0.4583], ["O", 0.578, 0.7291, 0.4008], ["O", 0.4161, 0.8978, 0.8452], ["O", 0.1603, 0.2176, 0.6242], ["Ho", 0.6978, 0.6379, 0.5617], ["Ho", 0.6506, 0.298, 0.5672], ["O", 0.1717, 0.8656, 0.6188], ["O", 0.5417, 0.8963, 0.2895], ["Ho", 0.0714, 0.6105, 0.3043], ["Ho", 0.4218, 0.5112, 0.7035], ["Ho", 0.1792, 0.722, 0.8416], ["O", 0.1137, 0.1751, 0.3997], ["O", 0.021, 0.618, 0.3939], ["O", 0.3417, 0.4541, 0.3337], ["O", 0.4503, 0.9299, 0.414], ["O", 0.8253, 0.1804, 0.2627], ["O", 0.272, 0.5984, 0.8786], ["Ho", 0.7829, 0.8851, 0.6957], ["O", 0.1126, 0.8706, 0.8183], ["O", 0.6839, 0.9386, 0.7635], ["O", 0.2316, 0.7708, 0.7489], ["O", 0.3169, 0.3123, 0.8718], ["O", 0.6449, 0.6722, 0.6592], ["O", 0.2794, 0.7176, 0.3402], ["Ho", 0.2589, 0.4032, 0.4203], ["O", 0.3195, 0.609, 0.4561], ["O", 0.7656, 0.2196, 0.619], ["Ho", 0.063, 0.9646, 0.3122], ["O", 0.2579, 0.0316, 0.3569], ["O", 0.0787, 0.1892, 0.8062], ["Ho", 0.5339, 0.4094, 0.8216], ["O", 0.3739, 0.5211, 0.5988], ["O", 0.3843, 0.2955, 0.4212], ["O", 0.5229, 0.0614, 0.7414], ["Ho", 0.1973, 0.0884, 0.8305], ["O", 0.778, 0.1836, 0.821], ["Ho", 0.9184, 0.4187, 0.4457], ["O", 0.9819, 0.9344, 0.6639], ["O", 0.4544, 0.1863, 0.6144], ["O", 0.2219, 0.0785, 0.7333], ["Ho", 0.9853, 0.2712, 0.6076], ["O", 0.0864, 0.4987, 0.6179], ["Ho", 0.2163, 0.0773, 0.4426], ["Ho", 0.5591, 0.1207, 0.8405], ["Ho", 0.0971, 0.1666, 0.7115], ["Ho", 0.8511, 0.0287, 0.8265], ["O", 0.9227, 0.7594, 0.5537], ["O", 0.38, 0.6809, 0.6979], ["O", 0.9966, 0.9843, 0.8858], ["Ho", 0.0021, 0.6429, 0.5973], ["Ho", 0.5991, 0.4445, 0.4392], ["Ho", 0.7344, 0.1537, 0.7134], ["Ho", 0.7507, 0.5207, 0.7018], ["O", 0.4957, 0.1663, 0.2953], ["O", 0.9785, 0.6399, 0.6917], ["O", 0.8613, 0.5171, 0.2748], ["O", 0.6543, 0.3341, 0.8682], ["O", 0.6213, 0.4336, 0.3427], ["O", 0.4315, 0.5257, 0.7947], ["O", 0.5461, 0.429, 0.5328], ["Ho", 0.7309, 0.9307, 0.261], ["O", 0.7527, 0.5697, 0.7942], ["O", 0.9084, 0.8989, 0.7714], ["O", 0.0478, 0.3536, 0.4077], ["O", 0.6371, 0.7144, 0.2782], ["O", 0.0588, 0.5975, 0.5058], ["Ho", 0.9772, 0.1624, 0.4735], ["Ho", 0.3709, 0.2639, 0.3244], ["O", 0.7735, 0.5055, 0.6052], ["Ho", 0.5151, 0.803, 0.4724], ["Ho", 0.9675, 0.747, 0.4617], ["O", 0.5216, 0.3897, 0.7199], ["O", 0.695, 0.3367, 0.4701], ["O", 0.1579, 0.1728, 0.2846], ["Ho", 0.4888, 0.7444, 0.6172], ["O", 0.0774, 0.5036, 0.7977], ["O", 0.1698, 0.837, 0.2708], ["O", 0.9668, 0.6221, 0.8709], ["Ho", 0.0471, 0.9803, 0.5784], ["Ho", 0.892, 0.7592, 0.8433], ["O", 0.42, 0.187, 0.8093], ["O", 0.9105, 0.828, 0.2493], ["O", 0.8718, 0.9996, 0.3322], ["Ho", 0.8495, 0.4259, 0.824], ["Ho", 0.4575, 0.6788, 0.3253], ["O", 0.9867, 0.9562, 0.4666], ["Ho", 0.7666, 0.6339, 0.3035], ["Ho", 0.096, 0.8573, 0.7176], ["Ho", 0.7941, 0.8639, 0.4103], ["O", 0.7314, 0.8202, 0.8716], ["Ho", 0.715, 0.0352, 0.5648], ["Ho", 0.2155, 0.4181, 0.8196], ["O", 0.3673, 0.7766, 0.5498], ["O", 0.7817, 0.2603, 0.3751], ["O", 0.2026, 0.3981, 0.7226], ["Ho", 0.4311, 0.1733, 0.7098], ["Ho", 0.3902, 0.9488, 0.3195], ["O", 0.9065, 0.1377, 0.687], ["O", 0.909, 0.7816, 0.3664], ["O", 0.5583, 0.0754, 0.5271], ["Ho", 0.4587, 0.8517, 0.7606], ["H", 0.1689, 0.8449, 0.2301], ["H", 0.1934, 0.4563, 0.2889], ["H", 0.8641, 0.223, 0.2269], ["H", 0.94, 0.8084, 0.2142], ["H", 0.3627, 0.6492, 0.8928], ["H", 0.3182, 0.323, 0.9125], ["H", 0.6422, 0.7685, 0.8556], ["H", 0.985, 0.9896, 0.9258]]}, "structure_after_r2scan": {"lattice_angstrom": [[11.424, 0.0, 0.0], [-5.712, 9.894, 0.0], [0.0, 0.0, 23.559]], "sites_fractional": [["W", 0.1481, 0.7352, 0.0677], ["Se", 0.8145, 0.4019, 0.9959], ["Se", 0.8133, 0.401, 0.1389], ["W", 0.3155, 0.0691, 0.0693], ["Se", 0.9806, 0.7365, 0.997], ["Se", 0.981, 0.733, 0.1377], ["W", 0.1484, 0.2353, 0.0697], ["Se", 0.8136, 0.9024, 0.9984], ["Se", 0.8118, 0.9044, 0.1382], ["W", 0.3139, 0.5701, 0.0689], ["Se", 0.9832, 0.2365, 0.9972], ["Se", 0.981, 0.2365, 0.1388], ["W", 0.4814, 0.9013, 0.0675], ["Se", 0.1474, 0.569, 0.997], ["Se", 0.1466, 0.5693, 0.1396], ["W", 0.4819, 0.4023, 0.0689], ["Se", 0.1506, 0.0707, 0.9991], ["Se", 0.1486, 0.0684, 0.1408], ["W", 0.6461, 0.7341, 0.0683], ["Se", 0.3141, 0.4031, 0.9993], ["Se", 0.3152, 0.4032, 0.1402], ["W", 0.8137, 0.0709, 0.0676], ["Se", 0.4804, 0.7341, 0.9967], ["Se", 0.4812, 0.736, 0.1396], ["W", 0.6478, 0.2356, 0.0674], ["Se", 0.3145, 0.9028, 0.9969], ["Se", 0.3155, 0.9012, 0.1389], ["W", 0.8135, 0.5672, 0.0674], ["Se", 0.4805, 0.2355, 0.9972], ["Se", 0.4827, 0.236, 0.1398], ["W", 0.982, 0.9033, 0.069], ["Se", 0.6467, 0.568, 0.9968], ["Se", 0.649, 0.569, 0.1395], ["W", 0.9808, 0.4031, 0.068], ["Se", 0.6469, 0.069, 0.9959], ["Se", 0.6463, 0.0684, 0.1386], ["O", 0.2515, 0.0857, 0.536], ["O", 0.0962, 0.4236, 0.2856], ["Ho", 0.3355, 0.2933, 0.568], ["O", 0.8573, 0.2309, 0.5063], ["O", 0.1956, 0.8619, 0.4773], ["Ho", 0.0139, 0.2156, 0.3294], ["O", 0.7604, 0.3304, 0.7324], ["Ho", 0.6465, 0.1098, 0.4422], ["Ho", 0.1504, 0.5499, 0.7083], ["O", 0.929, 0.0623, 0.5613], ["O", 0.6348, 0.7776, 0.5443], ["Ho", 0.2245, 0.7104, 0.4341], ["Ho", 0.2258, 0.5291, 0.5456], ["O", 0.1746, 0.3187, 0.5164], ["Ho", 0.3398, 0.9552, 0.5598], ["O", 0.7465, 0.6356, 0.4656], ["Ho", 0.7083, 0.2959, 0.3052], ["O", 0.6406, 0.9232, 0.6483], ["O", 0.7338, 0.9795, 0.4603], ["O", 0.5721, 0.7093, 0.4054], ["O", 0.4194, 0.8766, 0.8417], ["O", 0.1657, 0.1986, 0.6252], ["Ho", 0.6995, 0.6185, 0.5626], ["Ho", 0.6544, 0.2779, 0.5675], ["O", 0.1722, 0.8439, 0.6184], ["O", 0.5399, 0.8812, 0.2959], ["Ho", 0.0681, 0.5971, 0.308], ["Ho", 0.4191, 0.4858, 0.7012], ["Ho", 0.1815, 0.6974, 0.8366], ["O", 0.1177, 0.1603, 0.4015], ["O", 0.0198, 0.6013, 0.3966], ["O", 0.3369, 0.4366, 0.3381], ["O", 0.4527, 0.9176, 0.4173], ["O", 0.8255, 0.1612, 0.2664], ["O", 0.2722, 0.5728, 0.8757], ["Ho", 0.7861, 0.8651, 0.6942], ["O", 0.1163, 0.8473, 0.8138], ["O", 0.6876, 0.9166, 0.7625], ["O", 0.2369, 0.7502, 0.7456], ["O", 0.3216, 0.2862, 0.871], ["O", 0.6471, 0.6541, 0.6573], ["O", 0.2764, 0.7043, 0.3437], ["Ho", 0.2571, 0.3856, 0.4239], ["O", 0.3182, 0.5914, 0.4584], ["O", 0.7765, 0.2028, 0.6181], ["Ho", 0.0565, 0.9491, 0.3178], ["O", 0.2543, 0.0171, 0.3599], ["O", 0.0855, 0.1662, 0.8044], ["Ho", 0.5367, 0.3856, 0.818], ["O", 0.3743, 0.5014, 0.5987], ["O", 0.3816, 0.2785, 0.4256], ["O", 0.5274, 0.04, 0.7391], ["Ho", 0.204, 0.0654, 0.8273], ["O", 0.7847, 0.1641, 0.8156], ["Ho", 0.9157, 0.3998, 0.4468], ["O", 0.9856, 0.9159, 0.6627], ["O", 0.4587, 0.164, 0.6134], ["O", 0.2283, 0.056, 0.7316], ["Ho", 0.9967, 0.2503, 0.6106], ["O", 0.086, 0.477, 0.6176], ["Ho", 0.2143, 0.0587, 0.4454], ["Ho", 0.5664, 0.1, 0.8342], ["Ho", 0.099, 0.1382, 0.711], ["Ho", 0.858, 0.007, 0.8228], ["O", 0.9239, 0.7402, 0.5543], ["O", 0.3839, 0.658, 0.6974], ["O", 0.0055, 0.9593, 0.8823], ["Ho", 0.0026, 0.6223, 0.5973], ["Ho", 0.5971, 0.4274, 0.4421], ["Ho", 0.7387, 0.1322, 0.7115], ["Ho", 0.7521, 0.4993, 0.7003], ["O", 0.4939, 0.1534, 0.3018], ["O", 0.9801, 0.6172, 0.6912], ["O", 0.8588, 0.5058, 0.277], ["O", 0.6588, 0.3109, 0.8644], ["O", 0.6265, 0.4225, 0.347], ["O", 0.4285, 0.4964, 0.7922], ["O", 0.5475, 0.4114, 0.5352], ["Ho", 0.7316, 0.9161, 0.2702], ["O", 0.7564, 0.5477, 0.792], ["O", 0.9152, 0.8828, 0.7687], ["O", 0.0471, 0.3351, 0.411], ["O", 0.6314, 0.6977, 0.2841], ["O", 0.0584, 0.5754, 0.5072], ["Ho", 0.9742, 0.1417, 0.4732], ["Ho", 0.3605, 0.2414, 0.3299], ["O", 0.7767, 0.486, 0.6047], ["Ho", 0.5132, 0.7903, 0.4755], ["Ho", 0.9676, 0.7289, 0.4628], ["O", 0.5243, 0.3698, 0.7183], ["O", 0.6916, 0.3199, 0.4714], ["O", 0.1529, 0.156, 0.2885], ["Ho", 0.495, 0.7256, 0.6173], ["O", 0.0808, 0.4833, 0.7943], ["O", 0.1566, 0.8198, 0.2763], ["O", 0.9718, 0.6013, 0.868], ["Ho", 0.0482, 0.9596, 0.5774], ["Ho", 0.8993, 0.7386, 0.8388], ["O", 0.4255, 0.166, 0.8058], ["O", 0.8968, 0.8308, 0.2526], ["O", 0.8698, 0.9856, 0.341], ["Ho", 0.8517, 0.4061, 0.8196], ["Ho", 0.4539, 0.6628, 0.3308], ["O", 0.9877, 0.9377, 0.4677], ["Ho", 0.7646, 0.6203, 0.3068], ["Ho", 0.101, 0.8355, 0.7147], ["Ho", 0.7874, 0.8383, 0.4158], ["O", 0.7441, 0.8014, 0.87], ["Ho", 0.7202, 0.0187, 0.5649], ["Ho", 0.2159, 0.3931, 0.8162], ["O", 0.3692, 0.7577, 0.5521], ["O", 0.7835, 0.2497, 0.3772], ["O", 0.2013, 0.374, 0.7204], ["Ho", 0.4372, 0.1544, 0.7081], ["Ho", 0.3905, 0.9349, 0.3268], ["O", 0.9103, 0.1139, 0.6865], ["O", 0.9062, 0.7632, 0.3685], ["O", 0.5602, 0.0535, 0.529], ["Ho", 0.4638, 0.8316, 0.7578], ["H", 0.1571, 0.8275, 0.2355], ["H", 0.1889, 0.4428, 0.2921], ["H", 0.8694, 0.2082, 0.2319], ["H", 0.926, 0.8168, 0.2162], ["H", 0.3648, 0.6277, 0.8873], ["H", 0.3206, 0.306, 0.9106], ["H", 0.6527, 0.7487, 0.8561], ["H", 0.9827, 0.9613, 0.9213]]}, "definitions": "The barrier for holes is the channel's valence edge less the insulator's, and that for electrons is the insulator's conduction edge less the channel's. By our own rule, the glass's valence edge passes over one filled level for every 20 anions, which in oxides usually puts it 0.2 to 0.7 eV under the highest, and with nitrogen can put it further. Its conduction edge passes over up to as many empty levels that are spread over fewer than ten atoms.", "run_times": ["r²SCAN and HSE06 on the channel in our DFT code, 2 runs (3 to 12 atoms): 24 to 45 s each on 16 vCPUs (AMD EPYC, Intel Xeon).", "melt, quench and vibrations of the glass with PET-MAD, 6 runs (95 atoms): 888 to 1,069 s each on 4 vCPUs (Intel Xeon).", "r²SCAN relaxation of the glass in our DFT code, 6 runs (95 atoms): 86 to 418 s each on 16 vCPUs (AMD EPYC).", "levels of the glass in our DFT code, once with HSE06 and twice with dielectric-dependent PBE0, 6 runs (95 atoms): 182 to 625 s each on 16 vCPUs (AMD EPYC, Intel Xeon).", "melt and quench of the film with PET-MAD, 16 runs (127 atoms): 2,087 to 2,541 s each on 4 vCPUs (AMD EPYC).", "relaxation of the sheet on the film with PET-MAD and D3, 16 runs (163 atoms): 475 to 734 s each on 4 vCPUs (AMD EPYC).", "r²SCAN+rVV10 relaxation of the stack in our DFT code, 16 runs (163 atoms): 100 to 213 s each on 16 vCPUs (AMD EPYC, Intel Xeon)."]}